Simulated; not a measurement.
{"formula": "VAs2O7", "space_group": "P2_1", "property": "altermagnetism and spin splitting", "method": {"name": "r²SCAN+U (U = 1 eV on V)", "program": "dft", "known_error": "Its classing of a given order agreed with a second analysis for all 137 antiferromagnets in our tests, so it is as sure as the calculated order and structure."}, "notes": ["In the calculated order, spins are opposed in all of the V–V pairs at 4.96 Å and in none at 5.22 Å. The real crystal's pattern can be another.", "The remaining notes are on the crystal's structure and ground state.", "r²SCAN+U can choose the wrong magnetic order, or give one to a crystal that really has none.", "A U can give moments to a compound with one d electron that really has none, as it does the metal SrVO₃, and VO₂, whose ions really pair."], "structure": {"cell": {"a": 4.957, "b": 7.979, "c": 7.265, "beta": 106.88}, "sites": [["V", "2a", 0.2124, 0, 0.2274], ["As", "2a", 0.2184, 0.2722, 0.5931], ["As", "2a", 0.4031, 0.6749, 0.009], ["O", "2a", 0.1099, 0.1698, 0.386], ["O", "2a", 0.0715, 0.8218, 0.3415], ["O", "2a", 0.156, 0.5277, 0.9537], ["O", "2a", 0.2818, 0.8677, 0.0233], ["O", "2a", 0.397, 0.1206, 0.7576], ["O", "2a", 0.3817, 0.1791, 0.1317], ["O", "2a", 0.4179, 0.4414, 0.594]], "relaxed_in": "r²SCAN+U (U = 1 eV on V)", "starting_structure": "a calculated one from the Open Quantum Materials Database"}, "values": {"is_altermagnet": false, "largest_spin_moment_within_a_sphere_μB": 0.8, "best_other_order_less_best_altermagnet_meV_per_magnetic_atom": -1.9}, "ground_state": {"method": "r²SCAN+U", "program": "dft", "energy_above_hull_meV_per_atom": 7, "magnetic_order": "antiferromagnetic"}, "notes_on_the_results": {"notes": ["It isn't an altermagnet, since a translation takes one spin's atoms to the other's, which makes the two spins' bands the same at every k-point. Of the orders that were searched, the best altermagnet lies 1.9 meV per V higher. That compares the best order of each sort on the structure and k-points of the search's rougher runs, and so leaves out what each gains by relaxing."]}}